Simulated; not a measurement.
{"molecule": "MoCl4(NEtMe)", "what": "How tetrachloro(ethylmethylamido)molybdenum ionises, takes up an electron and breaks into ions, in the gas", "formula": "C3H8Cl4MoN", "ligands": {"NEtMe": "ethylmethylamido"}, "about": "Each species is calculated as one molecule in vacuum, in its lowest form found. Molecules are chosen to fill series, and some have never been made.", "series": ["The ions of MCl4(NEtMe), in the gas", "The ions of MoCl4X, in the gas", "Ions by the loss of Cl from MCl4(NEtMe), in the gas", "Ions by the loss of Cl from MoCl4X, in the gas", "Ions by the loss of NEtMe from MCl4(NEtMe), in the gas", "Ions by the loss of X from MoCl4X, in the gas"], "method": {"program": "PySCF 2.15.1, with density fitting. Our own code converges most of its orbitals, by direct minimisation, moves the atoms, and does some of its sums in a faster order.", "structures": "Relaxed in ωB97X-D3(BJ) and def2-TZVP (def2-SVP on C and H past 12 atoms), with core potentials beyond Kr, and with diffuse s and p functions for an anion. Differences of its forces gave the harmonic vibrations. Hirshfeld's charges and spins rest on spherical, spin-restricted Hartree–Fock atoms in their ground configurations, with fractional fillings.", "search": "A neutral's shapes, conformers and spins were searched with the learned potential OrbMol-v2, and then with DFT. Each ion was relaxed in its likely spins, first in def2-SVP, from the neutral's structure, from forms that the potential proposed and, with up to 8 atoms, from stretched and bent ones. It's the lowest form that any start reached, even if its bonds changed. Other isomers weren't searched for, and may lie lower.", "energies": "Differences of single points on those structures, with all electrons and scalar relativity (X2C), in x2c-TZVPPall with diffuse s, p and d functions (on H, x2c-TZVPall with a diffuse s). Each electronic state is the lowest found in ωB97X-D3(BJ), and the other methods start from it. Open shells are unrestricted, and so is a singlet where that was found to lower it. The main method is ωB97M-V, whose VV10 term is added after convergence, and B2GP-PLYP is a double hybrid. Each species has the spin that is lowest in ωB97M-V, unless all three other functionals put another lower. PBE0, and r²SCAN more so, tend to spread a hole or an extra electron too widely, which makes such ions too stable. An anion counts only if it holds its electron, in ωB97M-V and at its own structure, since the energy of one that doesn't depends on the basis.", "shared_terms": "Every method's value includes the same spin–orbit shift, from two-component X2C with Boettger's screening, in a split-valence basis, with 30% exact and 70% non-collinear Slater exchange, whose spin part is scaled where a transition metal's spin would otherwise change. In tests that scaling itself lowered a state by up to 0.14 eV (2% of an ionisation energy), and which states had it isn't recorded. The shift can also miss much of a degenerate level's lowering, which matters most in small radicals of heavy metals. Adiabatic values and thresholds are for 0 K, with the same unscaled zero-point energies. Vertical ones have none. An affinity is positive where the anion lies below the neutral.", "neutrals_whose_search_was_refined_in_PBE0-D3(BJ)_in_dft": ["MoCl4", "NEtMe"]}, "checks_against_measurements": ["On 24 measured vertical ionisation energies of transition metals' compounds (d⁰ and d¹⁰ halides and oxides, metallocenes and two carbonyls), ωB97M-V is off by a mean of 0.22 eV (2.3%), which passes the limit of 5% that was set beforehand, as do its trends. It had no case like this one, so this counts as unchecked.", "On 23 measured adiabatic ionisation energies of transition metals' compounds (small oxides, carbonyls, Cp compounds and three monofluorides), ωB97M-V is off by a mean of 0.22 eV (2.9%), which passes the limit of 5% that was set beforehand, as do its trends. It had no case like this one, so this counts as unchecked.", "On 36 measured adiabatic electron affinities of transition metals' compounds (mostly oxides and carbonyls, with only two halides), ωB97M-V is off by a mean of 0.20 eV (9.8%), which passes the limit of 12% that was set beforehand, as do its trends. It had no case like this one, so this counts as unchecked.", "On 14 measured vertical detachment energies (two thirds of them of metal halides' closed-shell anions), ωB97M-V is off by a mean of 0.13 eV (2.7%), but that is too few to judge. It gave no value for 1 more. Its mean signed error is -2.0%, and its largest is 0.22 eV. Its differences between related molecules are 17% off, and 5 of the 5 that are clearly not zero have the right sign. The other methods' mean errors are PBE0-D3(BJ) 11.1% on 14, r²SCAN-D4 15.0% on 14, B2GP-PLYP-D3(BJ) 5.4% on 14, CCSD(T) 1.2% on 14.", "On 16 measured thresholds of dissociative ionisation (of halomethanes, three hydrides and three carbonyls), ωB97M-V is off by a mean of 0.25 eV (2.1%), which passes the limit of 3% that was set beforehand, as do its trends. It had no case like this one, so this counts as unchecked.", "Vertical affinities and the other thresholds have no check of their own."], "check_of_the_search": "120 of these molecules, of up to 25 atoms, were drawn at random and calculated again from other starts, with twice the search. Of 63 main-group ones, 59 kept their ionisation energies and adiabatic affinity within 0.05 eV (about 0.5% of an ionisation energy), and in 1 a value changed by over 0.2 eV or only one search found the ion. Of 57 with a transition metal, 54 kept their ionisation energies and adiabatic affinity within 0.05 eV (about 0.5% of an ionisation energy), and in none a value changed by over 0.2 eV or only one search found the ion.", "check_in_a_second_code": "Psi4 1.11 repeated ωB97M-V's single points for 56 small molecules drawn at random, from its own first guess and with no search for the electronic state. Of 99 adiabatic ionisation energies and affinities, 88 agree within 0.02 eV (about 0.2% of an ionisation energy, or 1% of an affinity), and 9 differ by over 0.1 eV. In 8 of those Psi4's total energies are the higher, as they would be if it stopped in a higher state. The median difference is 0.3 meV. ", "doubts": ["Some of these results are doubtful; see the notes after them."], "ionisation": {"vertical_ionisation_energy": {"eV": {"ωB97M-V": 8.59, "PBE0-D3(BJ)": 8.28, "r²SCAN-D4": 7.93, "B2GP-PLYP-D3(BJ)": 7.9}, "agreement": "They agree on its sign, and span 0.69 eV (8% of ωB97M-V's).", "of_which_eV": {"spin–orbit": 0.0}}, "adiabatic_ionisation_energy": {"eV": {"ωB97M-V": 8.5, "PBE0-D3(BJ)": 8.2, "r²SCAN-D4": 7.93, "B2GP-PLYP-D3(BJ)": 7.89}, "agreement": "They agree on its sign, and span 0.61 eV (7% of ωB97M-V's).", "of_which_eV": {"zero-point": 0.01, "spin–orbit": 0.0}}, "the_ion's_relaxation_from_the_neutral's_structure_in_ωB97M-V_eV": -0.1, "the_orbital_that_is_emptied_in_ωB97M-V": {"percent_on": {"Mo 4d": 63, "Cl 3p": 34}, "rms_radius_Å": 1.7, "without_that_electron_it_is_a": "singlet"}}, "attachment": {"vertical_electron_affinity": {"eV": {"ωB97M-V": 2.96, "PBE0-D3(BJ)": 2.76, "r²SCAN-D4": 2.53, "B2GP-PLYP-D3(BJ)": 2.63}, "agreement": "They agree on its sign, and span 0.43 eV (15% of ωB97M-V's).", "of_which_eV": {"spin–orbit": 0.0}}, "adiabatic_electron_affinity": {"eV": {"ωB97M-V": 3.69, "PBE0-D3(BJ)": 3.43, "r²SCAN-D4": 3.26, "B2GP-PLYP-D3(BJ)": 3.35}, "agreement": "They agree on its sign, and span 0.43 eV (12% of ωB97M-V's).", "of_which_eV": {"zero-point": 0.02, "spin–orbit": 0.0}}, "anion's_vertical_detachment_energy": {"eV": {"ωB97M-V": 3.89, "PBE0-D3(BJ)": 3.61, "r²SCAN-D4": 3.31, "B2GP-PLYP-D3(BJ)": 3.87}, "agreement": "They agree on its sign, and span 0.58 eV (15% of ωB97M-V's).", "of_which_eV": {"spin–orbit": -0.02}}, "the_ion's_relaxation_from_the_neutral's_structure_in_ωB97M-V_eV": -0.71, "the_extra_electron's_orbital_in_the_relaxed_anion_in_ωB97M-V": {"percent_on": {"Mo 4d": 68, "Cl 3p": 28}, "rms_radius_Å": 1.7, "without_that_electron_it_is_a": "doublet"}}, "breaking": {"a_threshold_is": "The least energy that an electron has to bring, for two parts at rest in their lowest forms. An ion can appear later than that, since no barrier or rate of breaking is calculated, and attachment happens only at the molecule's resonances, which aren't calculated either. A negative threshold means that the step gives out energy. To break a bond into neutrals or an ion pair, an electron usually has to excite the molecule first, which can take several eV more than the energy given. Only the breaks that are listed were calculated, and another, such as one within a ligand or the loss of H2 or HX, may need less.", "breaks": [{"parts": [{"species": "MoCl3(NEtMe)", "name": "trichloro(ethylmethylamido)molybdenum", "spins": {"MoCl3(NEtMe)": "triplet", "MoCl3(NEtMe)⁺": "doublet", "MoCl3(NEtMe)⁻": "quartet"}, "in_ωB97M-V_eV": {"adiabatic ionisation energy": 7.59, "adiabatic electron affinity": 2.23}}, {"species": "Cl", "name": "chlorine atom", "spins": {"Cl": "doublet", "Cl⁺": "triplet", "Cl⁻": "singlet"}, "in_ωB97M-V_eV": {"adiabatic ionisation energy": 12.99, "adiabatic electron affinity": 3.59}}], "thresholds": [{"bond dissociation energy at 0 K": "MoCl4(NEtMe) → MoCl3(NEtMe) + Cl", "eV": {"ωB97M-V": 2.21, "PBE0-D3(BJ)": 2.34, "r²SCAN-D4": 2.56, "B2GP-PLYP-D3(BJ)": 2.48}, "agreement": "They agree on its sign, and span 0.35 eV (16% of ωB97M-V's).", "of_which_eV": {"zero-point": -0.05, "spin–orbit": -0.04}}, {"dissociative ionisation": "e⁻ + MoCl4(NEtMe) → MoCl3(NEtMe)⁺ + Cl + 2 e⁻", "eV": {"ωB97M-V": 9.8, "PBE0-D3(BJ)": 9.72, "r²SCAN-D4": 9.74, "B2GP-PLYP-D3(BJ)": 9.9}, "agreement": "They agree on its sign, and span 0.18 eV (2% of ωB97M-V's).", "of_which_eV": {"zero-point": -0.03, "spin–orbit": -0.04}, "dissociation_energy_of_MoCl4(NEtMe)⁺_into_these_in_ωB97M-V_eV": 1.3}, {"dissociative ionisation": "e⁻ + MoCl4(NEtMe) → MoCl3(NEtMe) + Cl⁺ + 2 e⁻", "eV": {"ωB97M-V": 15.2, "PBE0-D3(BJ)": 15.32, "r²SCAN-D4": 15.58, "B2GP-PLYP-D3(BJ)": 15.37}, "agreement": "They agree on its sign, and span 0.38 eV (3% of ωB97M-V's).", "of_which_eV": {"zero-point": -0.05, "spin–orbit": -0.01}, "dissociation_energy_of_MoCl4(NEtMe)⁺_into_these_in_ωB97M-V_eV": 6.7}, {"dissociative attachment": "e⁻ + MoCl4(NEtMe) → MoCl3(NEtMe)⁻ + Cl", "eV": {"ωB97M-V": -0.03, "PBE0-D3(BJ)": 0.31, "r²SCAN-D4": 0.63, "B2GP-PLYP-D3(BJ)": 0.51}, "agreement": "They leave its sign open, as one is within 0.05 eV of zero, and span 0.66 eV.", "of_which_eV": {"zero-point": -0.08, "spin–orbit": -0.04}, "dissociation_energy_of_MoCl4(NEtMe)⁻_into_these_in_ωB97M-V_eV": 3.66}, {"dissociative attachment": "e⁻ + MoCl4(NEtMe) → MoCl3(NEtMe) + Cl⁻", "eV": {"ωB97M-V": -1.38, "PBE0-D3(BJ)": -1.18, "r²SCAN-D4": -1.01, "B2GP-PLYP-D3(BJ)": -1.03}, "agreement": "They agree on its sign, and span 0.37 eV (27% of ωB97M-V's).", "of_which_eV": {"zero-point": -0.05, "spin–orbit": 0.0}, "dissociation_energy_of_MoCl4(NEtMe)⁻_into_these_in_ωB97M-V_eV": 2.31}, {"ion pair": "e⁻ + MoCl4(NEtMe) → MoCl3(NEtMe)⁺ + Cl⁻ + e⁻", "eV": {"ωB97M-V": 6.21, "PBE0-D3(BJ)": 6.2, "r²SCAN-D4": 6.17, "B2GP-PLYP-D3(BJ)": 6.39}, "agreement": "They agree on its sign, and span 0.22 eV (4% of ωB97M-V's).", "of_which_eV": {"zero-point": -0.03, "spin–orbit": 0.0}}]}, {"parts": [{"species": "MoCl4", "name": "molybdenum tetrachloride", "spins": {"MoCl4": "triplet", "MoCl4⁺": "doublet", "MoCl4⁻": "quartet"}, "in_ωB97M-V_eV": {"adiabatic ionisation energy": 8.97, "adiabatic electron affinity": 2.92}}, {"species": "NEtMe", "name": "ethylmethylaminyl radical", "spins": {"NEtMe": "doublet", "NEtMe⁺": "singlet", "NEtMe⁻": "singlet"}, "in_ωB97M-V_eV": {"adiabatic ionisation energy, to NEtMe⁺ (rearranged)": 5.19, "adiabatic electron affinity": 0.57}, "notes": ["NEtMe⁺ has 1 stretched or broken C–H bond (1.97 Å) and 1 new N–H contact at a bonding distance (1.02 Å).", "In the search's def2-SVP, the lowest form with the neutral's bonds is a triplet 3.6 eV higher, which may not be a minimum."]}], "thresholds": [{"bond dissociation energy at 0 K": "MoCl4(NEtMe) → MoCl4 + NEtMe", "eV": {"ωB97M-V": 1.71, "PBE0-D3(BJ)": 1.76, "r²SCAN-D4": 1.78, "B2GP-PLYP-D3(BJ)": 2.12}, "agreement": "They agree on its sign, and span 0.41 eV (24% of ωB97M-V's).", "of_which_eV": {"zero-point": -0.15, "spin–orbit": 0.0}}, {"dissociative ionisation": "e⁻ + MoCl4(NEtMe) → MoCl4⁺ + NEtMe + 2 e⁻", "eV": {"ωB97M-V": 10.68, "PBE0-D3(BJ)": 10.56, "r²SCAN-D4": 10.39, "B2GP-PLYP-D3(BJ)": 10.73}, "agreement": "They agree on its sign, and span 0.34 eV (3% of ωB97M-V's).", "of_which_eV": {"zero-point": -0.13, "spin–orbit": 0.0}, "dissociation_energy_of_MoCl4(NEtMe)⁺_into_these_in_ωB97M-V_eV": 2.18}, {"dissociative ionisation": "e⁻ + MoCl4(NEtMe) → MoCl4 + NEtMe⁺ (rearranged) + 2 e⁻", "eV": {"ωB97M-V": 6.9, "PBE0-D3(BJ)": 7.03, "r²SCAN-D4": 7.15, "B2GP-PLYP-D3(BJ)": 7.29}, "agreement": "They agree on its sign, and span 0.39 eV (6% of ωB97M-V's).", "of_which_eV": {"zero-point": -0.02, "spin–orbit": 0.0}, "dissociation_energy_of_MoCl4(NEtMe)⁺_into_these_in_ωB97M-V_eV": -1.6}, {"dissociative attachment": "e⁻ + MoCl4(NEtMe) → MoCl4⁻ + NEtMe", "eV": {"ωB97M-V": -1.22, "PBE0-D3(BJ)": -0.94, "r²SCAN-D4": -0.72, "B2GP-PLYP-D3(BJ)": -0.55}, "agreement": "They agree on its sign, and span 0.67 eV (55% of ωB97M-V's).", "of_which_eV": {"zero-point": -0.18, "spin–orbit": 0.0}, "dissociation_energy_of_MoCl4(NEtMe)⁻_into_these_in_ωB97M-V_eV": 2.47}, {"dissociative attachment": "e⁻ + MoCl4(NEtMe) → MoCl4 + NEtMe⁻", "eV": {"ωB97M-V": 1.14, "PBE0-D3(BJ)": 1.26, "r²SCAN-D4": 1.28, "B2GP-PLYP-D3(BJ)": 1.55}, "agreement": "They agree on its sign, and span 0.41 eV (36% of ωB97M-V's).", "of_which_eV": {"zero-point": -0.23, "spin–orbit": 0.0}, "dissociation_energy_of_MoCl4(NEtMe)⁻_into_these_in_ωB97M-V_eV": 4.83}, {"ion pair": "e⁻ + MoCl4(NEtMe) → MoCl4⁻ + NEtMe⁺ (rearranged) + e⁻", "eV": {"ωB97M-V": 3.97, "PBE0-D3(BJ)": 4.34, "r²SCAN-D4": 4.64, "B2GP-PLYP-D3(BJ)": 4.63}, "agreement": "They agree on its sign, and span 0.67 eV (17% of ωB97M-V's).", "of_which_eV": {"zero-point": -0.04, "spin–orbit": 0.0}}]}], "notes": ["In ωB97M-V the lowest dissociative ionisation here is e⁻ + MoCl4(NEtMe) → MoCl4 + NEtMe⁺ (rearranged) + 2 e⁻, at 6.90 eV. It's the lowest in the other methods too.", "Of the thresholds given, the lowest whose ion keeps its own bonds is e⁻ + MoCl4(NEtMe) → MoCl3(NEtMe)⁺ + Cl + 2 e⁻, at 9.80 eV.", "In ωB97M-V the form found of MoCl4(NEtMe)⁺ lies 1.60 eV above MoCl4 and NEtMe⁺ (rearranged), so it's at best metastable, and a loose complex of those would be lower.", "In ωB97M-V the lowest dissociative attachment here is e⁻ + MoCl4(NEtMe) → MoCl3(NEtMe) + Cl⁻, at -1.38 eV. It's the lowest in the other methods too."]}, "structures": [{"species": "MoCl4(NEtMe)", "spin": "doublet", "⟨S²⟩_in_ωB97M-V": 0.76, "starts_relaxed": {"by the learned potential": 32, "by DFT": 2}, "in_ωB97X-D3(BJ)": {"parts": [{"part": "Mo", "count": 1, "Hirshfeld_charge_e": 0.67, "Hirshfeld_spin": 0.83}, {"part": "Cl", "count": 2, "distances_Å": {"Mo–Cl": 2.252}, "Hirshfeld_charge_e": -0.17, "Hirshfeld_spin": 0.04}, {"part": "Cl", "count": 2, "distances_Å": {"Mo–Cl": 2.332}, "Hirshfeld_charge_e": -0.27, "Hirshfeld_spin": 0.07}, {"part": "NEtMe", "count": 1, "distances_Å": {"Mo–N": 1.824}, "Hirshfeld_charge_e": 0.2, "Hirshfeld_spin": -0.06}], "angles_degrees": {"Cl–Mo–Cl": [87, 88, 89, 127, 170], "Cl–Mo–N": [94, 96, 116, 117]}, "zero_point_energy_eV": 3.187, "atoms_Å": "Mo 0.000 0.000 0.000; Cl -1.343 -1.657 0.722; Cl 1.823 -1.330 0.587; Cl -1.903 1.319 -0.190; Cl 0.938 1.619 1.251; C 0.104 -2.085 -3.137; C -0.476 -0.742 -2.712; N 0.407 -0.027 -1.778; C 1.675 0.495 -2.269; H 0.279 -2.723 -2.258; H 1.054 -1.968 -3.680; H -0.606 -2.596 -3.804; H -0.643 -0.068 -3.570; H -1.449 -0.874 -2.218; H 2.115 1.176 -1.529; H 1.504 1.042 -3.210; H 2.376 -0.340 -2.429"}}, {"species": "MoCl4(NEtMe)⁺", "spin": "singlet", "spins_relaxed": ["singlet", "triplet"], "electronic_energies_of_other_low_spins_over_this_one_eV": {"triplet": {"ωB97M-V": 0.32, "PBE0-D3(BJ)": 0.42, "r²SCAN-D4": 0.55, "B2GP-PLYP-D3(BJ)": 0.89}}, "starts_relaxed": {"by the learned potential": 52, "by DFT": 6}, "in_ωB97X-D3(BJ)": {"parts": [{"part": "Mo", "count": 1, "Hirshfeld_charge_e": 0.79}, {"part": "Cl", "count": 2, "distances_Å": {"Mo–Cl": 2.2}, "Hirshfeld_charge_e": -0.01}, {"part": "Cl", "count": 2, "distances_Å": {"Mo–Cl": 2.274}, "Hirshfeld_charge_e": -0.11}, {"part": "NEtMe", "count": 1, "distances_Å": {"Mo–N": 1.806}, "Hirshfeld_charge_e": 0.43}], "angles_degrees": {"Cl–Mo–Cl": [87, 89, 90, 123, 175], "Cl–Mo–N": [92, 94, 119]}, "zero_point_energy_eV": 3.197, "atoms_Å": "Mo 0.000 0.000 0.000; Cl 1.256 -1.229 1.323; Cl 0.339 0.134 -2.169; Cl 1.493 1.686 0.318; Cl -1.318 -1.805 -0.371; C -2.432 3.036 -0.136; C -2.399 1.513 -0.151; N -1.339 0.972 0.726; C -1.354 1.299 2.150; H -3.199 3.374 -0.847; H -1.464 3.455 -0.449; H -2.696 3.433 0.854; H -3.339 1.059 0.211; H -2.230 1.129 -1.168; H -0.986 2.332 2.267; H -2.384 1.208 2.526; H -0.695 0.622 2.710"}}, {"species": "MoCl4(NEtMe)⁻", "spin": "triplet", "⟨S²⟩_in_ωB97M-V": 2.03, "spins_relaxed": ["singlet", "triplet"], "electronic_energies_of_other_low_spins_over_this_one_eV": {"singlet": {"ωB97M-V": 0.35, "PBE0-D3(BJ)": 0.36, "r²SCAN-D4": 0.38, "B2GP-PLYP-D3(BJ)": 0.36, "note": "This is a mixture of spins (⟨S²⟩ is 1.00 in ωB97M-V), so the pure singlet's gap may differ much. It's probably about twice as large."}}, "starts_relaxed": {"by the learned potential": 52, "by DFT": 6}, "in_ωB97X-D3(BJ)": {"parts": [{"part": "Mo", "count": 1, "Hirshfeld_charge_e": 0.56, "Hirshfeld_spin": 1.68}, {"part": "Cl", "count": 4, "distances_Å": {"Mo–Cl": 2.379}, "Hirshfeld_charge_e": -0.35, "Hirshfeld_spin": 0.08}, {"part": "NEtMe", "count": 1, "distances_Å": {"Mo–N": 1.857}, "Hirshfeld_charge_e": -0.12, "Hirshfeld_spin": -0.01}], "angles_degrees": {"Cl–Mo–Cl": [88, 89, 159, 160], "Cl–Mo–N": [99, 100, 101]}, "zero_point_energy_eV": 3.163, "atoms_Å": "Mo 0.000 0.000 0.000; Cl -1.028 -2.126 0.287; Cl 1.989 -0.940 0.900; Cl -2.173 0.958 -0.111; Cl 0.835 2.153 0.557; C -0.072 -2.001 -3.295; C -0.495 -0.621 -2.796; N 0.431 -0.079 -1.804; C 1.743 0.305 -2.302; H 0.015 -2.690 -2.441; H 0.892 -1.970 -3.826; H -0.829 -2.401 -3.990; H -0.565 0.099 -3.634; H -1.487 -0.677 -2.329; H 2.263 0.902 -1.544; H 1.633 0.906 -3.222; H 2.356 -0.586 -2.522"}}], "notes_on_the_results": {"doubts": ["ωB97M-V lies 0.36 eV outside the other functionals' range for e⁻ + MoCl4(NEtMe) → MoCl4⁻ + NEtMe⁺ (rearranged) + e⁻ (and over 0.3 eV for the vertical ionisation energy and 1 more threshold), so the main value is unsure. In smaller compounds of transition metals where it did so, CCSD(T) usually lay towards the others.", "In the reference determinant of B2GP-PLYP-D3(BJ), MoCl3(NEtMe)⁺ is a mixture of spins (⟨S²⟩ is 0.99, against 0.75 for a pure doublet), which makes B2GP-PLYP-D3(BJ) less sure.", "In the reference determinant of B2GP-PLYP-D3(BJ), MoCl4(NEtMe) at the anion's structure is a mixture of spins (⟨S²⟩ is 1.16, against 0.75 for a pure doublet), which makes B2GP-PLYP-D3(BJ) less sure."]}, "run_times": ["search over shapes, conformers and spins, with the learned potential OrbMol-v2, 2 runs (16 to 17 atoms): 74 to 85 s each on 4 vCPUs (AMD EPYC).", "ωB97X-D3(BJ) relaxations of a neutral species, with its vibrations, and its single points in four functionals and with spin–orbit coupling, and its ions at that structure, its Hartree–Fock orbitals and its dipole in small fields, in PySCF, 3 runs (5 to 17 atoms): 1,168 to 5,274 s each on 8 vCPUs (AMD EPYC, Intel Xeon).", "search over the ions' shapes, conformers and spins, with the learned potential OrbMol-v2, 4 runs (5 to 17 atoms): 22 to 127 s each on 4 vCPUs (AMD EPYC).", "ωB97X-D3(BJ) relaxations of a cation, with its vibrations, and its single points in four functionals and with spin–orbit coupling, in PySCF, 3 runs (5 to 17 atoms): 556 to 4,422 s each on 8 vCPUs (AMD EPYC).", "ωB97X-D3(BJ) relaxations of an anion, with its vibrations, and its single points in four functionals and with spin–orbit coupling, in PySCF, 3 runs (5 to 17 atoms): 1,162 to 6,531 s each on 8 vCPUs (AMD EPYC, Intel Xeon).", "ωB97X-D3(BJ) relaxations of a neutral species, with its vibrations, and its single points in four functionals and with spin–orbit coupling, and its ions at that structure, its Hartree–Fock orbitals and its dipole in small fields, in PySCF, 2 runs (1 to 12 atoms): 20 to 809 s each on 4 vCPUs (AMD EPYC).", "ωB97X-D3(BJ) relaxations of a cation, with its vibrations, and its single points in four functionals and with spin–orbit coupling, in PySCF, 2 runs (1 to 12 atoms): 14 to 528 s each on 4 vCPUs (AMD EPYC).", "ωB97X-D3(BJ) relaxations of an anion, with its vibrations, and its single points in four functionals and with spin–orbit coupling, in PySCF, 2 runs (1 to 12 atoms): 13 to 595 s each on 4 vCPUs (AMD EPYC)."]}